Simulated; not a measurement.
{"formula": "AgC5O3NH4S", "space_group": "C2", "property": "piezoelectric response", "method": {"name": "r²SCAN+rVV10, from the Berry phases and stresses of strained cells, the Born charges and the vibrations at Γ, at 0 K, with the response to a field in r²SCAN", "program": "dft", "known_error": "In our tests of r²SCAN on three crystals like wurtzite, d₃₃ was 2 to 20% from the measured one, and a soft crystal's coefficients, or those whose electrons' and atoms' parts largely cancel, can be much further off."}, "notes": ["The H nuclei's zero-point motion is left out, and can change the response greatly where a hydrogen bond is short or a group of atoms turns easily.", "The coefficients are the independent ones of one domain, in Voigt's notation, with x along a and y in the plane of a and b. e is for a held strain, and d for a free crystal. Both change sign in the inverted crystal.", "The remaining notes are on the crystal's structure and ground state.", "r²SCAN+rVV10 puts Cu's and Ag's filled d levels too high, so such a compound's gap is typically 0.6 to 1.1 eV too narrow, and can close."], "caution": "Some of these results are doubtful; see the notes after them.", "structure": {"cell": {"a": 14.829, "b": 5.332, "c": 7.956, "beta": 95.23}, "sites": [["Ag", "2a", 0, 0, 0], ["Ag", "2b", 0, 0.1071, 0.5], ["C", "4c", 0.1434, 0.2584, 0.2575], ["C", "4c", 0.165, 0.8707, 0.3848], ["C", "4c", 0.2174, 0.5429, 0.7646], ["C", "4c", 0.2278, 0.2491, 0.1952], ["C", "4c", 0.2498, 0.3485, 0.6707], ["O", "4c", 0.0474, 0.6415, 0.6889], ["O", "4c", 0.0889, 0.2583, 0.8448], ["O", "4c", 0.1078, 0.6678, 0.9853], ["N", "4c", 0.1132, 0.075, 0.3532], ["H", "4c", 0.0988, 0.4172, 0.2314], ["H", "4c", 0.1358, 0.7252, 0.4582], ["H", "4c", 0.2092, 0.1828, 0.6425], ["H", "4c", 0.2499, 0.9005, 0.8817], ["S", "4c", 0.105, 0.528, 0.8264]], "relaxed_in": "r²SCAN+rVV10", "starting_structure": "a measured one from the Crystallography Open Database"}, "values": {"largest_longitudinal_e_C_per_m2": null, "largest_longitudinal_d_pC_per_N": null, "largest_shear_d_pC_per_N": null, "size_of_hydrostatic_d_pC_per_N": null, "largest_longitudinal_g_mV_m_per_N": null, "largest_thickness_coupling_k2_percent": null, "largest_shear_thickness_coupling_k2_percent": null, "largest_clamped_film_e31f_C_per_m2": null, "largest_harvesting_figure_GPa": null, "e_C_per_m2": null, "d_pC_per_N": null}, "ground_state": {"method": "r²SCAN+rVV10", "program": "dft", "energy_above_hull_meV_per_atom": 286, "magnetic_order": "none"}, "notes_on_the_results": {"notes": ["The numbers that follow are only as calculated, and are too unsure to count as results. A small error in the forces would change the coefficients e by more than a quarter, mostly through the vibration at 33 cm⁻¹. That vibration's kinetic energy is 55% Ag and 28% O.", "Piezoelectric stress coefficients, with x along a and y in the plane of a and b: e₁₄ = −0.04, e₁₆ = −0.07, e₂₁ = −0.32, e₂₂ = −0.46, e₂₃ = 0.00, e₂₅ = 0.08, e₃₄ = 0.10 and e₃₆ = 0.01 C/m². Strain coefficients, for a free crystal, as calculated but too unsure to count: d₁₄ = −13.0, d₁₆ = −28.7, d₂₁ = −4.4, d₂₂ = −34.0, d₂₃ = 29.3, d₂₅ = −6.3, d₃₄ = 17.9 and d₃₆ = 13.8 pC/N.", "Elastic constants, with the atoms free and no field: C₁₁ = 97.6, C₁₂ = 31.6, C₁₃ = 32.9, C₂₂ = 32.2, C₂₃ = 24.3, C₃₃ = 31.4, C₄₄ = 7.2, C₅₅ = 22.3, C₆₆ = 3.1, C₁₅ = −34.9, C₂₅ = −9.0, C₃₅ = −8.2 and C₄₆ = −1.7 GPa.", "The longitudinal e is largest in size along b, at −0.46 C/m². Of that, +0.15 comes from the electrons with the atoms held, and −0.61 from the atoms' shifts, to which the vibration at 33 cm⁻¹ (55% Ag and 28% O, by kinetic energy) gives −0.32.", "The coupling k² of a plate's longitudinal thickness vibration is too unsure to count as a result, since a strain or a vibration is so soft that a small error in its stiffness would change it by more than a quarter. A shear thickness vibration's k² is too unsure to count as a result, since a small error in the forces would change it by more than a quarter.", "A clamped film's transverse coefficient e₃₁,f is too unsure to count as a result, since a small error in the forces would change it by more than a quarter.", "The strain coefficients d are too unsure to count one by one, since together they would change by more than a quarter with C₁₁, C₂₂, … C₆₆ each 1 GPa stiffer and the vibrations stiffer by their likely error. Most of that change comes from the vibrations, the lowest of which is at 29 cm⁻¹. So stiffened, the largest longitudinal d would be 19.0 pC/N and the largest shear coefficient would be 30.6 pC/N. A plate's largest voltage coefficient g is less sensitive, and is 362 mV m/N in size, with the field along b. The hydrostatic coefficient is too unsure to count as a result, since a small error in the forces would change it by more than a quarter. The least principal strain coefficient for a field along the polar axis is too unsure to count as a result, since a small error in the forces would change it by more than a quarter.", "Those oversensitive figures came out as follows: the longitudinal k² 8.0%, the shear k² 13.0%, e₃₁,f 0.36 C/m², e₃₁,f²/ε 1.6 GPa, the largest longitudinal d 34.0 pC/N, the largest shear coefficient 54.0 pC/N, the hydrostatic coefficient 9.1 pC/N and the least principal strain coefficient −29.6 pC/N."]}, "run_times": {"this_property": ["r²SCAN+rVV10 finite-difference Γ-point phonons with their ground state (30 atoms, 50 k-points): 21 min on 16 vCPUs (Intel Xeon).", "r²SCAN DFPT permittivity and Born charges with their ground state (30 atoms, 50 k-points, further k-points of its own for the field's response): 12 s on 16 vCPUs (AMD EPYC).", "r²SCAN+rVV10 single point with Berry-phase polarisation, 9 runs (30 atoms, 100 k-points): 8 to 41 s each on 16 vCPUs, summing to 3.0 min.", "Together these used 6.5 vCPU-hours."]}}